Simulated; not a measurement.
{"formula": "Y5In", "space_group": "Cm", "property": "magnetic ground state among collinear orders", "method": {"name": "r²SCAN", "program": "dft", "known_error": "On metals with no moment on V to Ni or in an f shell in our tests, it told rightly whether a magnet has a net moment or is an antiferromagnet in 4 of 7, gave moments to 7 of 18 that have no magnetic order, and made weak magnets' moments several times too large. Its competing phases and elements may have used any of our builds. Put on one zero, their energies agreed within 0.13 meV per atom in nine of ten, but about one magnetic run in fifty ended in another state."}, "notes": ["The moments are spins alone, and a site's is that within a sphere whose radius is about 0.4 of its atom's shortest bond.", "A label such as Y1 counts that element's sites, in the structure's order.", "r²SCAN can give a metal moments that are too large, or that the real one lacks, and can choose the wrong order."], "caution": "Some of these results are doubtful; see the notes after them.", "structure": {"cell": {"a": 12.812, "b": 3.656, "c": 8.32, "beta": 107.03}, "sites": [["Y", "2a", 0, 0, 0], ["Y", "2a", 0.0168, 0, 0.6051], ["Y", "2a", 0.2992, 0, 0.6957], ["Y", "2a", 0.3472, 0, 0.2382], ["Y", "2a", 0.6357, 0, 0.344], ["In", "2a", 0.6952, 0, 0.9322]], "relaxed_in": "r²SCAN", "starting_structure": "a calculated one from the Alexandria database"}, "values": {"magnetic_order": "antiferromagnetic", "kind_of_order_is_decided_in_this_method": true, "net_moment_μB_per_formula_unit": 0.0, "site_moments_μB": {"Y1": [0.07, -0.07], "Y2": [0.16, -0.16], "Y3": [0.17, -0.17], "Y5": [0.25, -0.25]}, "list_of_orders": [{"order": "the ground state's order (spins opposed in all of the Y2–Y3 pairs at 3.46 Å, none of the Y5–Y5 pairs at 3.64 Å, all of the Y2–Y5 pairs at 4.78 Å and all at 6.01 Å)", "energy_meV_per_magnetic_atom": -2.9}, {"order": "spins opposed in none of the Y5–Y5 pairs at 3.64 Å, all of the Y2–Y5 pairs at 4.78 Å and all at 6.01 Å", "energy_meV_per_magnetic_atom": -2.1}, {"order": "parallel spins (0.3 μB on only 1/4 of the Y)", "energy_meV_per_magnetic_atom": 0}]}, "ground_state": {"method": "r²SCAN", "program": "dft", "energy_above_hull_meV_per_atom": 64}, "notes_on_the_results": {"notes": ["By their coarse meshes of k-points, the list's energies can be several meV off.", "Spins are opposed in all of the Y2–Y3 pairs at 3.47 Å and in none of the Y2–Y5 pairs at 3.51 Å.", "This is the lowest state found from nine collinear starts. The list's distances and energies, per magnetic atom, are from rougher runs with fewer k-points, on the structure relaxed from parallel spins. With the two compared states relaxed and with the full k-points, this state lies 5.2 meV per magnetic atom below parallel spins. The list leaves out further states, from +6.8 up. The atoms that count as magnetic here are 3/5 of the Y."]}}